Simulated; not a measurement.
{"property": "core-level binding energies and their shifts (XPS)", "surface": "bare Cu(100)", "species": "HCOOH (formic acid), adsorbed whole. 1 of its O is bonded to 1 Cu of the surface.", "structure_from": "r²SCAN+rVV10 in our DFT code relaxed it, after a search with a learned potential. It's the lowest structure found in which the adsorbate stays whole, and its reactions, which may lead lower, weren't searched for. In that functional it lies at -0.70 eV from the clean slab and the free adsorbate.", "slab": "The slab was cut from the bulk crystal, with 4 atomic layers. The lowest 2 are held at the bulk's places. Here its cell has 64 Cu, 2 O, C and 2 H in all, on 1.01 nm², which makes 0.99 of the added species per nm².", "definition": "A binding energy is the energy that takes one electron out of that atom's core shell, with the other electrons relaxed and the nuclei held, as in the main line of an X-ray photoelectron spectrum (XPS). It counts from the Fermi level. For a shift from a gas, the clean face's work function is added. A shift is this line less the other, so that a positive one is a higher binding energy. Its initial-state part is the change in the depth of the shell's Kohn–Sham level without a hole, and its final-state part is the rest, which is negative where the hole is better screened. Satellites, multiplets and vibrations are left out.", "method": "Plane-wave PAW DFT in VASP 6.6.1, in r²SCAN, RPBE and PBEsol, all on that one structure, with a cutoff of 450 eV, real-space projectors, Gaussian smearing of 0.15 eV, a shifted 4×4 mesh, and the Coulomb kernel cut off across the vacuum. The PAW files are Cu, O, C and H. Each energy is the difference of two self-consistent total energies, with and without the hole (ΔSCF). The hole is spherical and has no spin, and the rest of the core is frozen. The runs have no spin. The electron goes to the Fermi level. Our own classical correction, for a charge and its mirror image with the calculated dipole, takes out the repulsion of the hole's periodic images. Charges are Bader's, from critic2, and count the hole's own. They're only a rough guide to a shift, since a hole makes its atom's basin swell, and the border between two atoms of one element moves easily. So a species' gain of Bader electrons overstates what the hole draws from the slab, most of all where its atom is bonded to the surface. A bond here is a distance within about 0.4 Å of the sum of two covalent radii.", "scale": "The calculation gives only differences, so each functional is made to match one measured line of each element, which no shift depends on: O 1s at 539.9 eV in H2O gas (as given by Ozaki et al., 2016); C 1s at 290.84 eV in CH4 gas (as given by Wang and Chong, 2025); Cu 2p3/2 at 932.7 eV from the Fermi level in copper (as given by the X-Ray Data Booklet).", "known_errors": "Our lab check was on faces of metals, clean and with atoms or small molecules. r²SCAN missed 19 measured shifts of the substrate's own top atoms by 0.07 eV on average, or 20% of their mean size (RPBE by 0.06 eV and PBEsol by 0.06 eV), and by 0.1 at most, and had the right sign in 15 of the 15 of 0.2 eV or more. It missed 34 binding energies by 0.20 eV on average, or 0.05% (RPBE by 0.26 eV and PBEsol by 0.27 eV), and by 0.7 at most. In a change of those from one species or surface to another it missed by 0.29 eV, or 23% of the changes' mean size. That met our own marks. On the molecules by which we chose the PAW files, r²SCAN's shifts differed on average from those of all-electron PySCF, whose whole core relaxes, by 0.03 eV for O (2%; 8 molecules; 0.05 eV in the final-state part alone), 0.05 eV for C (1%; 10 molecules; 0.03 eV in the final-state part alone) and 0.09 eV for Cu (16%; 3 molecules; 0.10 eV in the final-state part alone). In tests on Al, Cu or Ru, a line moved by 0.02 eV on average and 0.07 at most with the holes twice as far apart, at the same coverage (6 holes, in PBEsol); by 0.01 eV on average and 0.02 at most with a finer k-mesh (6 holes, in PBEsol); by 0.04 eV on average and 0.14 at most with a cutoff of 600 eV and exact projectors (6 holes, in r²SCAN). At the top of a tall species the holes' distance moved one by 0.11 eV. No thicker slab of a metal was tested. No shift of a surface species from a free molecule was checked against measurements, and such a one also has the error of the face's vacuum level. The lines are for this coverage, and include the field of the species in the other cells. In three PBEsol tests outside metals, a quarter of the coverage moved a line by 0.14 to 0.37 eV, or 14 to 27% of the species' change to the vacuum level. A line also depends on its structure: bonds 0.02 Å shorter moved one molecule's Hf 4f by 0.22 eV.", "substrate": {"about": "Its own lines are of a hole in a supercell of 64 atoms of the bulk crystal, at the slab's calculated lattice. The scales' crystals have lattices of their own, so even a pure metal's line can differ a little from the one that sets its scale.", "binding_energy_eV": {"Cu 2p3/2": {"r²SCAN": 932.8, "RPBE": 932.81, "PBEsol": 932.81}}, "clean_face's_work_function_eV": {"r²SCAN": 4.59, "RPBE": 4.37, "PBEsol": 4.68}, "work_function_with_the_species_in_r²SCAN_eV": 4.01}, "lines": [{"line": "O 1s", "atom": "O1", "which_is": "O in HCOOH, bonded to C, and to Cu of the surface", "atoms_like_it_with_itself": 1, "bond_lengths_ang": {"C": [1.22], "surface Cu": [2.08]}, "height_over_the_clean_face's_outermost_heavy_atom_ang": 2.2, "binding_energy_eV": {"r²SCAN": 532.41, "RPBE": 532.27, "PBEsol": 532.36}, "shifts": [{"from": "free HCOOH's O bonded to C", "eV": {"r²SCAN": -1.88, "RPBE": -2.15, "PBEsol": -1.92}, "initial-state_part_in_r²SCAN_eV": 1.52, "final-state_part_in_r²SCAN_eV": -3.4}], "in_r²SCAN": {"bader_charge_without_and_with_the_hole_e": [-1.21, -0.75], "species'_gain_of_bader_electrons_with_the_hole": 0.68, "correction_for_the_hole's_images_already_included_eV": -0.01}}, {"line": "C 1s", "atom": "C2", "which_is": "C in HCOOH, bonded to H and 2 O", "atoms_like_it_with_itself": 1, "bond_lengths_ang": {"H": [1.09], "O": [1.22, 1.31]}, "height_over_the_clean_face's_outermost_heavy_atom_ang": 3.1, "binding_energy_eV": {"r²SCAN": 287.67, "RPBE": 287.44, "PBEsol": 287.52}, "shifts": [{"from": "free HCOOH's C bonded to H and 2 O", "eV": {"r²SCAN": -3.47, "RPBE": -3.63, "PBEsol": -3.38}, "initial-state_part_in_r²SCAN_eV": 1.19, "final-state_part_in_r²SCAN_eV": -4.66}], "in_r²SCAN": {"bader_charge_without_and_with_the_hole_e": [1.62, 0.38], "species'_gain_of_bader_electrons_with_the_hole": 0.98, "correction_for_the_hole's_images_already_included_eV": 0.0}}, {"line": "O 1s", "atom": "O3", "which_is": "O in HCOOH, bonded to H and C", "atoms_like_it_with_itself": 1, "bond_lengths_ang": {"H": [1.0], "C": [1.31]}, "height_over_the_clean_face's_outermost_heavy_atom_ang": 3.0, "binding_energy_eV": {"r²SCAN": 533.75, "RPBE": 533.65, "PBEsol": 533.64}, "shifts": [{"from": "free HCOOH's O bonded to H and C", "eV": {"r²SCAN": -2.41, "RPBE": -2.62, "PBEsol": -2.44}, "initial-state_part_in_r²SCAN_eV": 0.89, "final-state_part_in_r²SCAN_eV": -3.3}], "in_r²SCAN": {"bader_charge_without_and_with_the_hole_e": [-1.22, -0.82], "species'_gain_of_bader_electrons_with_the_hole": 0.7, "correction_for_the_hole's_images_already_included_eV": -0.02}}, {"line": "Cu 2p3/2", "atom": "Cu4", "which_is": "surface Cu bonded to 8 Cu, and to O of the species", "atoms_like_it_with_itself": 1, "bond_lengths_ang": {"Cu": "2.54 to 2.57", "species O": [2.08]}, "height_over_the_clean_face's_outermost_heavy_atom_ang": 0.1, "binding_energy_eV": {"r²SCAN": 932.39, "RPBE": 932.39, "PBEsol": 932.39}, "shifts": [{"from": "the substrate's own line", "eV": {"r²SCAN": -0.41, "RPBE": -0.42, "PBEsol": -0.42}, "initial-state_part_in_r²SCAN_eV": -0.55, "final-state_part_in_r²SCAN_eV": 0.14}], "in_r²SCAN": {"bader_charge_without_and_with_the_hole_e": [0.18, 0.67], "correction_for_the_hole's_images_already_included_eV": 0.0}}], "agreement_of_the_functionals": {"shifts_whose_sign_they_agree_on": 4, "shifts_whose_sign_they_disagree_on": 0, "their_mean_span": "0.18 eV, or 9% of the shifts' mean size"}, "clean_face's_top_atoms'_binding_energies_in_r²SCAN_eV": ["Cu bonded to 8 Cu, 0.0 Å deep: 932.43", "Cu bonded to 12 Cu, 1.7 Å deep: 932.76"], "structure": {"about": "In Å, with z along the outward normal. The atoms with lines are numbered, and the rest of the species and the slab's nearest atoms follow.", "cell_ang": [[10.07, 0.0, 0.0], [0.0, 10.07, 0.0], [0.0, 0.0, 20.0]], "atoms": ["O1 0.00 0.00 0.00", "C2 0.56 0.59 0.91", "O3 1.47 1.52 0.78", "Cu4 0.25 0.23 -2.05", "H 1.66 1.69 -0.19", "H 0.33 0.39 1.96", "Cu 2.75 2.73 -2.19", "Cu 1.48 1.46 -3.90", "Cu 2.78 0.23 -2.19", "Cu 0.24 2.76 -2.19", "Cu 1.48 -1.03 -3.89", "Cu -1.01 1.46 -3.89", "Cu -1.01 -1.03 -3.89", "Cu -2.32 0.22 -2.18", "Cu 0.24 -2.34 -2.18", "Cu 2.75 -2.30 -2.18", "Cu -2.28 2.74 -2.18", "Cu -2.29 -2.31 -2.19"]}, "run_times": ["the ground state of a slab in VASP, in PBEsol and then RPBE and then r²SCAN (69 atoms): 1,809 s on 16 vCPUs (AMD EPYC).", "a core hole of a slab in VASP, in PBEsol and then RPBE and then r²SCAN, 4 runs (69 atoms): 1,630 to 2,597 s each on 16 vCPUs (AMD EPYC, Intel Xeon)."]}